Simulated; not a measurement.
{"title": "H* + H* → H₂(g), at two bonded surface atoms (Ga–H and N–H) on Al₀.₅Ga₀.₅N(10-10)", "sort": "recombinative desorption", "process": "epitaxy on Al₀.₅Ga₀.₅N from the vapour, or its doping, pretreatment or contamination", "equation": "H* + H* → H₂(g)", "surface": "Al₀.₅Ga₀.₅N(10-10): the unreconstructed m-plane. It is clean but for the reacting site. The site is two bonded surface atoms (Ga and N), which each bear H. In the equation, * marks a group on the surface.", "series": [{"series": "recombinative desorption, as the crystal changes (reaction: H* + H* → H₂(g); face: (10-10); cover of the other sites: none; site: two bonded surface atoms)", "what_changes": "the crystal", "here": "Al₀.₅Ga₀.₅N, at two bonded surface atoms (Ga–H and N–H)"}, {"series": "recombinative desorption, as the reaction changes (crystal: Al₀.₅Ga₀.₅N; face: (10-10); cover of the other sites: none; site: two bonded surface atoms)", "what_changes": "the reaction", "here": "H* + H* → H₂(g), at two bonded surface atoms (Ga–H and N–H)"}], "method": {"slab": "The slab has 6 atomic layers, and was built at the weighted mean of the r²SCAN+rVV10 lattice constants of GaN and AlN. Its atoms are in one fixed random arrangement, apart from the site's, and other arrangements would give other values. Its lowest two layers are held, as is the underside's ending of H. The top's reconstruction and cover were chosen, and weren't tested against others. For this record DFT relaxed all but the 48 held atoms of the slab's 114 (Al₂₃Ga₂₅N₄₈H₁₈), in a periodic cell of 12.56 by 10.15 Å at 90° (1.27 nm²) that is 22.5 Å high.", "dft": "Plane-wave PAW DFT in our DFT code, with a cutoff of 510 eV (around which the plane waves fade out), a 2×2 mesh of k-points shifted from Γ by 0.5 and 0.5 of a step, Gaussian smearing of 0.02 eV and a dipole correction. Each gas is one molecule in a box, at the same cutoff. Structures were converged on r²SCAN+rVV10's own forces, to 0.03 eV/Å unless a doubt says otherwise, by our optimiser, in which a learned potential only chooses the next point. Each energy is then a single point with a search for lower electronic states, magnetic ones included. The values in HSE06-D3(BJ), rev-vdW-DF2, RPBE and ωB97M-V are such single points on r²SCAN+rVV10's structures, and not those methods' own minima or saddles. RPBE has no dispersion term, so can put a state that dispersion binds, as it does a large adsorbed molecule, far too high.", "search": "Paths were searched with the potential PET-MAD (PET-MAD-S 1.6, learned from r²SCAN without spin), with D3(BJ) added. From 1 choice of reacting atoms it relaxed 95 poses with the bonds half made, tried to climb from 1 of them to saddles, and drove the bonds from 10 other starts, and found 11 paths, repeats included. One of the lowest paths was then tried in DFT. Each saddle has a negative curvature in DFT, and was followed down on both sides. A lower path, or another reaction altogether, may exist.", "zero_point_terms": "They are harmonic, from the vibrations of 8 atoms at and around the reacting bonds, with all the others held. Each is for r²SCAN+rVV10's own states, and needn't suit a method whose value is between others.", "warnings": "The optimiser's points go through the program's interface for dynamics, which can warn of a trajectory's energy whenever the search jumps to an unrelated structure. A real change of electronic state at a given structure shows against its single point, and is then listed as a doubt."}, "known_errors": ["This sort of step missed our check against measurements. Against 6 measured barriers to the desorption of H₂ from Si, Ge and diamond, and of HCl and HBr from Ge, with zero-point terms added and the lowest of our mechanisms for each, r²SCAN+rVV10 was off by 0.33 eV on average (15% of their mean size), and too high in 4. On the same structures the error was 0.34 eV (15%) in HSE06-D3(BJ), 0.43 eV (19%) in rev-vdW-DF2, 0.49 eV (21%) in RPBE. Of 8 differences over 0.3 eV between those cases, r²SCAN+rVV10 had the right sign in 8, and was off by 0.63 eV (39%) on average. Most of the references rest on desorption peaks with an assumed prefactor, and are uncertain by about 15%. The largest misses, on diamond, are each for one mechanism. ", "In 94 random steps of this kind, a second search with two to four times the tries found a path more than 0.1 eV lower, or one with no barrier, in 6, where barriers averaged 1.0 eV. Six slower ones hadn't ended, and neither search can find a mechanism that wasn't among its routes.", "On our structures, mostly of non-metals, VASP's single points repeated 133 of r²SCAN+rVV10's barriers to 0.008 eV on average (1% of their mean size), and 159 reaction energies to 0.012 eV (1%). A finer k-mesh moved such values by under 0.01 eV on average (under 1%), and by 0.17 eV at most.", "Energies are electronic ones, extrapolated to no smearing, with no zero-point, thermal or entropy terms and no spin–orbit coupling. They hold for this slab and coverage, and the slab's size wasn't varied for this case."], "reacting_bonds": {"site_and_mechanism": "the two groups join and leave", "bonds_to_form": ["H113–H114"], "bonds_to_break": ["Ga2–H113", "N6–H114"]}, "outcome": "One saddle was found on the path.", "values": [{"quantity": "barrier", "definition": "The energy of the saddle less that of the surface before the step.", "eV": {"r²SCAN+rVV10": 2.44, "HSE06-D3(BJ)": 2.49, "rev-vdW-DF2": 2.36, "RPBE": 2.38, "ωB97M-V": 2.64}, "agreement": "The slab's 4 methods with dispersion span 0.28 eV, or 11% of r²SCAN+rVV10's value.", "zero_point_term_to_add_eV": {"r²SCAN+rVV10": -0.15}}, {"quantity": "reverse barrier", "definition": "The energy of the saddle less that of the path's end.", "eV": {"r²SCAN+rVV10": 0.7, "HSE06-D3(BJ)": 0.69, "rev-vdW-DF2": 0.75, "RPBE": 0.78, "ωB97M-V": 0.84}, "agreement": "The slab's 4 methods with dispersion span 0.15 eV, or 21% of r²SCAN+rVV10's value.", "zero_point_term_to_add_eV": {"r²SCAN+rVV10": -0.02}}, {"quantity": "reaction energy", "definition": "The energy of the products apart less that of the surface before the step. It's negative where the step releases energy. The surface after is the lowest of 2 relaxed forms.", "eV": {"r²SCAN+rVV10": 1.91, "HSE06-D3(BJ)": 2.0, "rev-vdW-DF2": 1.73, "RPBE": 1.57, "ωB97M-V": 1.99}, "agreement": "The slab's 4 methods with dispersion agree on the sign, and span 0.27 eV, or 14% of r²SCAN+rVV10's value. RPBE, without dispersion, has the same sign as r²SCAN+rVV10.", "zero_point_term_to_add_eV": {"r²SCAN+rVV10": -0.23}}, {"quantity": "reaction energy before anything leaves", "definition": "The energy of the path's end less that of the surface before the step.", "eV": {"r²SCAN+rVV10": 1.74, "HSE06-D3(BJ)": 1.8, "rev-vdW-DF2": 1.61, "RPBE": 1.61, "ωB97M-V": 1.8}, "agreement": "The slab's 4 methods with dispersion agree on the sign, and span 0.19 eV, or 11% of r²SCAN+rVV10's value. RPBE, without dispersion, has the same sign as r²SCAN+rVV10.", "zero_point_term_to_add_eV": {"r²SCAN+rVV10": -0.13}}, {"quantity": "desorption energy of what leaves", "definition": "The energy of the products apart less that of the path's end. It includes the surface's relaxation afterwards, and no barrier to it was searched for.", "eV": {"r²SCAN+rVV10": 0.18, "HSE06-D3(BJ)": 0.2, "rev-vdW-DF2": 0.12, "RPBE": -0.04, "ωB97M-V": 0.19}, "agreement": "The slab's 4 methods with dispersion agree on the sign, and span 0.08 eV, or 44% of r²SCAN+rVV10's value. RPBE, without dispersion, has the opposite sign to r²SCAN+rVV10.", "zero_point_term_to_add_eV": {"r²SCAN+rVV10": -0.1}}], "rate_constants": {"about": "log₁₀ of rates in s⁻¹ over one saddle at one site, by harmonic transition-state theory. Each takes its method's energies, and r²SCAN+rVV10's quantum vibrations of the atoms that the zero-point terms cover, with those under 50 cm⁻¹ raised to that. The spread is that of the methods with dispersion. It isn't the whole error, since tunnelling, other paths, anharmonic motion and the other atoms' entropy are left out. None is given where a barrier is too low for the theory, or from a molecule that the method binds by under 3kT. They haven't been checked against measurements, and aren't rates of growth or etching.", "tables": [{"of": "From the surface before the step over the saddle.", "rates": [{"celsius": 700, "log10_per_second": {"r²SCAN+rVV10": 1.3, "HSE06-D3(BJ)": 1.0, "rev-vdW-DF2": 1.7, "RPBE": 1.6, "ωB97M-V": 0.3}, "spread_in_decades": 1.4}, {"celsius": 900, "log10_per_second": {"r²SCAN+rVV10": 3.4, "HSE06-D3(BJ)": 3.2, "rev-vdW-DF2": 3.7, "RPBE": 3.6, "ωB97M-V": 2.5}, "spread_in_decades": 1.2}, {"celsius": 1100, "log10_per_second": {"r²SCAN+rVV10": 4.9, "HSE06-D3(BJ)": 4.7, "rev-vdW-DF2": 5.1, "RPBE": 5.1, "ωB97M-V": 4.1}, "spread_in_decades": 1.0}]}]}, "states": {"about": "All of these are r²SCAN+rVV10's, unless a key names another method. An atom's number is its place in the cell, and a bonded neighbour is any atom within about 1.3 times the sum of the covalent radii, which at a saddle can be a mere contact. Energies count from the surface before the step, with any arriving gas far away. An imaginary wavenumber is from DFT's curvature along a direction that the optimiser's model gave, so its size is a lower limit. Stiff vibrations are the harmonic ones above 1300 cm⁻¹, of the atoms around the reacting bonds alone. A slab's gap and edges are those of the whole thin slab at its k-points, surface states and underside included, so they aren't the material's own. Those points omit Γ, so they can overstate even the slab's gap, and serve only to compare states. Where a molecule has no bound empty level, its LUMO is a state of its box. The dipole is the whole cell's, and is positive where its positive end is on top.", "in_order": [{"state": "the surface before the step", "is": "a minimum", "energy_eV": 0.0, "lengths_Å": {"H113–H114": 2.74, "Ga2–H113": 1.55, "N6–H114": 1.02}, "stiff_vibrations_per_cm": [1989, 3438], "bonded_neighbours_Å": {"Ga2": "H113 1.55, N23 1.96, N22 1.96, N6 1.99", "N6": "H114 1.02, Al27 1.88, Al26 1.88, Ga2 1.99", "H113": "Ga2 1.55", "H114": "N6 1.02"}, "bader_charges_e": {"Ga2": 1.51, "N6": -1.86, "H113": -0.38, "H114": 0.35}, "gap_eV": {"r²SCAN+rVV10": 2.99, "HSE06-D3(BJ)": 3.78}, "band_edges_from_the_vacuum_eV": {"r²SCAN+rVV10": {"highest_filled": -5.81, "lowest_empty": -2.82}, "HSE06-D3(BJ)": {"highest_filled": -6.25, "lowest_empty": -2.46}}, "dipole_e_Å": 0.52}, {"state": "the path's start", "is": "a minimum", "energy_eV": 0.0, "lengths_Å": {"H113–H114": 2.73, "Ga2–H113": 1.55, "N6–H114": 1.02}}, {"state": "the saddle", "is": "a saddle", "energy_eV": 2.44, "lengths_Å": {"H113–H114": 0.94, "Ga2–H113": 1.87, "N6–H114": 1.57}, "angles_deg": {"Ga2–H113–H114": 71, "N6–H114–H113": 148}, "imaginary_wavenumber_per_cm": 1185, "stiff_vibrations_per_cm": [1611, 1992], "bonded_neighbours_Å": {"Ga2": "H114 1.80, H113 1.87, N23 1.89, N22 1.89, N6 1.90", "N6": "Al27 1.83, Al26 1.83, Ga2 1.90", "H113": "H114 0.94, Ga2 1.87", "H114": "H113 0.94, Ga2 1.80"}, "bader_charges_e": {"Ga2": 1.64, "N6": -2.08, "H113": -0.32, "H114": 0.27}, "gap_eV": {"r²SCAN+rVV10": 3.01, "HSE06-D3(BJ)": 3.81}, "dipole_e_Å": 0.54}, {"state": "the path's end", "is": "a minimum", "energy_eV": 1.74, "lengths_Å": {"H113–H114": 0.76, "Ga2–H113": 2.38, "N6–H114": 3.34}, "stiff_vibrations_per_cm": [4125], "bonded_neighbours_Å": {"Ga2": "N6 1.81, N23 1.90, N22 1.90", "N6": "Ga2 1.81, Al27 1.83, Al26 1.83", "H113": "H114 0.76", "H114": "H113 0.76"}, "bader_charges_e": {"Ga2": 1.58, "N6": -2.07, "H113": 0.06, "H114": -0.06}, "gap_eV": {"r²SCAN+rVV10": 3.01, "HSE06-D3(BJ)": 3.81}, "dipole_e_Å": 0.61}, {"state": "the surface after the step", "is": "a minimum", "bonded_neighbours_Å": {"Ga2": "N6 1.80, N23 1.89, N22 1.89", "N6": "Ga2 1.80, Al27 1.83, Al26 1.83"}, "bader_charges_e": {"Ga2": 1.54, "N6": -2.05}, "gap_eV": {"r²SCAN+rVV10": 2.95, "HSE06-D3(BJ)": 3.74}, "band_edges_from_the_vacuum_eV": {"r²SCAN+rVV10": {"highest_filled": -5.83, "lowest_empty": -2.88}, "HSE06-D3(BJ)": {"highest_filled": -6.25, "lowest_empty": -2.51}}, "dipole_e_Å": 0.53}, {"state": "the leaving gas", "is": "a molecule of H₂", "lengths_Å": {"H113–H114": 0.74}, "stiff_vibrations_per_cm": [4428], "bonded_neighbours_Å": {"H113": "H114 0.74", "H114": "H113 0.74"}, "bader_charges_e": {"H113": 0.0, "H114": 0.0}, "homo_lumo_gap_eV": {"r²SCAN+rVV10": 10.91, "HSE06-D3(BJ)": 11.48}}]}, "structures": {"about": "Positions in Å of the reacting groups and the atoms that hold them, with the vacuum along +z. The slab is periodic in its plane, so two bonded atoms may be printed a cell apart. The minima and saddles are r²SCAN+rVV10's.", "the path's start": "Ga2 4.70 2.49 13.98; N6 4.71 4.46 13.75; N22 3.18 1.91 12.89; N23 6.25 1.85 12.96; Al26 3.12 5.03 12.92; Al27 6.31 5.04 12.94; H113 4.66 2.14 15.48; H114 4.70 4.76 14.72", "the saddle": "Ga2 4.71 2.61 13.67; N6 4.71 4.50 13.75; N22 3.15 1.88 12.89; N23 6.28 1.83 12.96; Al26 3.15 5.04 12.96; Al27 6.27 5.05 12.98; H113 4.66 2.86 15.52; H114 4.68 3.70 15.10", "the path's end": "Ga2 4.71 2.69 13.63; N6 4.71 4.49 13.75; N22 3.16 1.89 12.89; N23 6.27 1.83 12.97; Al26 3.15 5.04 12.97; Al27 6.27 5.05 12.99; H113 4.66 1.18 15.48; H114 4.62 1.87 15.81"}, "run_times": ["relaxations with the learned potential PET-MAD and D3(BJ) (114 atoms): 40 s on 8 vCPUs (AMD EPYC).", "search for the step's paths with the learned potential PET-MAD and D3(BJ) (114 atoms): 2,247 s on 16 vCPUs (AMD EPYC).", "r²SCAN+rVV10 relaxation in our DFT code, with the learned potential PET-MAD choosing the steps, 3 runs (112 to 114 atoms): 39 to 146 s each on 16 vCPUs (AMD EPYC, Intel Xeon).", "r²SCAN+rVV10 single point in our DFT code, with a search for lower electronic states, 7 runs (112 to 114 atoms): 88 to 300 s each on 16 vCPUs (AMD EPYC, Intel Xeon).", "r²SCAN+rVV10 search for saddles and their ends in our DFT code, with the learned potential PET-MAD choosing the steps (114 atoms): 456 s on 16 vCPUs (Intel Xeon).", "r²SCAN+rVV10 relaxation of a molecule in our DFT code, with the learned potential PET-MAD choosing the steps (2 atoms): 267 s on 8 vCPUs (Intel Xeon).", "r²SCAN+rVV10 single point of a molecule in our DFT code, with a search for lower electronic states (2 atoms): 287 s on 8 vCPUs (Intel Xeon).", "rev-vdW-DF2 single point of a molecule in our DFT code, with a search for lower electronic states (2 atoms): 9 s on 8 vCPUs (AMD EPYC).", "RPBE single point of a molecule in our DFT code, with a search for lower electronic states (2 atoms): 6 s on 8 vCPUs (AMD EPYC).", "HSE06-D3(BJ) single point of a molecule in our DFT code, with a search for lower electronic states (2 atoms): 9 s on 8 vCPUs (AMD EPYC).", "ωB97M-V single point of a molecule in our DFT code, with a search for lower electronic states (2 atoms): 25 s on 8 vCPUs (AMD EPYC).", "rev-vdW-DF2 single point in our DFT code, with a search for lower electronic states (114 atoms): 109 s on 16 vCPUs (Intel Xeon).", "RPBE single point in our DFT code, with a search for lower electronic states (114 atoms): 72 s on 16 vCPUs (AMD EPYC).", "HSE06-D3(BJ) single point in our DFT code, with a search for lower electronic states (114 atoms): 19 s on one H100.", "ωB97M-V single point in our DFT code, with a search for lower electronic states (114 atoms): 50 s on one H100.", "rev-vdW-DF2 single points on 3 structures in our DFT code, with a search for lower electronic states (114 atoms): 321 s on 16 vCPUs (AMD EPYC).", "RPBE single points on 3 structures in our DFT code, with a search for lower electronic states (114 atoms): 159 s on 16 vCPUs (AMD EPYC).", "HSE06-D3(BJ) single points on 3 structures in our DFT code, with a search for lower electronic states (114 atoms): 54 s on one H100.", "ωB97M-V single points on 3 structures in our DFT code, with a search for lower electronic states (114 atoms): 143 s on one H100.", "r²SCAN+rVV10 force constants by finite differences in our DFT code, 4 runs (112 to 114 atoms): 552 to 912 s each on 16 vCPUs (AMD EPYC, Intel Xeon).", "r²SCAN+rVV10 force constants by finite differences in our DFT code (2 atoms): 171 s on 8 vCPUs (Intel Xeon)."]}